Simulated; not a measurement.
{"formula": "BaBiS2F", "space_group": "P4/nmm", "property": "Bader charges", "method": {"name": "r²SCAN+rVV10, with Bader's analysis of the density", "program": "our DFT code", "known_error": "In our tests on over 100 crystals, our DFT code's and VASP's mean charges of an element differed by 0.01 e in the median, and by about 0.3 e at most, in perchlorates, where our DFT code's match a calculation with all the electrons."}, "notes": ["Sites are numbered by element in the order of the structure's list, and are given only where an element's atoms differ by 0.05 e or more.", "A Bader charge is not an oxidation state: in a salt it's usually smaller, and in an alloy it also counts how the atoms share the space.", "Our own script averages the atoms' charges, and gives any maximum of the density on a bond between two like atoms of a non-metal or metalloid to those atoms.", "The values leave out spin–orbit coupling.", "The remaining notes are on the crystal's structure and ground state.", "The ground state's two gaps alone don't show whether spin–orbit coupling has inverted the bands.", "Without spin–orbit coupling, the gap in r²SCAN+rVV10 of a compound of Pb, Bi or Po can be far wider than the real one, as it is in PbTe and Bi₂Te₃.", "With spin–orbit coupling a gap in r²SCAN+rVV10 is usually too narrow, unless the bands are inverted, so it needn't be nearer the real one than the gap without."], "structure": {"origin_choice": 2, "cell": {"a": 4.143, "c": 14.242}, "sites": [["Ba", "2c", 0.25, 0.25, 0.112], ["Bi", "2c", 0.25, 0.25, 0.6244], ["S", "2c", 0.25, 0.25, 0.3909], ["S", "2c", 0.25, 0.25, 0.7979], ["F", "2a", 0.75, 0.25, 0]], "relaxed_in": "r²SCAN+rVV10", "starting_structure": "a calculated one from the Alexandria database"}, "values": {"mean_charges_e": {"Ba": 1.6, "Bi": 1.33, "S": -1.05, "F": -0.84}, "charges_of_unlike_sites_e": {"S1": -1.0, "S2": -1.09}, "mean_basin_volumes_Å3": {"Ba": 23.6, "Bi": 24.0, "S": 30.3, "F": 14.0}}, "ground_state": {"method": "r²SCAN+rVV10", "program": "our DFT code", "energy_above_hull_meV_per_atom": 26, "magnetic_order": "none"}, "run_times": {"this_property": ["Our DFT code, r²SCAN+rVV10 single point with Bader charges (10 atoms, 243 k-points): 15 s on 4 vCPUs (AMD EPYC)."]}}